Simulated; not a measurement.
{"formula": "Y2RhPt5", "space_group": "Pbam", "property": "optical response and colour of a metal", "method": {"name": "r²SCAN", "program": "dft", "known_error": "In our tests on 21 metals, its reflectance near 633 nm missed the measured one by 4 percentage points in the median, but by 19 to 28 in copper, TiN and AuAl₂, and in an earlier test by 38 in VN."}, "notes": ["The spectrum is that of independent particles, without local fields or spin–orbit coupling. The free electrons' damping isn't calculated, but taken as 0.1 eV. The transitions between bands are smeared by 0.1 eV, and their lifetimes, which would smooth peaks and dips, are left out.", "A reflectance is a flat surface's at normal incidence, and the colour is that of its mirror reflection in daylight. They and ε are means over polarisations. The film is free-standing and has that mean ε, and the sunlight is AM1.5G. The sphere is far smaller than the wavelength, and a value for a range is a mean over photon energy. The dip is the lowest clear local minimum from 390 to 750 nm, and its place is only rough.", "The lowest plasmon is taken as the first energy at which ε₁ rises through zero with an ε₂ under 2, or under 5 if that zero is sharp. The strongest peak of energy loss can lie far higher. Over 8 eV ε₁ often grazes zero, so the plasmon can be many eV wide, and another zero could have counted. Its energy hasn't been tested against measurement."], "values": {"unscreened_plasma_energy_of_free_electrons_eV": 4.54, "least_unscreened_plasma_energy_over_polarisations_eV": 4.14, "polarisation_of_plasmon_and_onset": "along a", "lowest_plasmon_eV": 13.01, "interband_onset_eV": null, "reflectance_percent": {"450 nm": 64, "550 nm": 54, "633 nm": 44, "650 nm": 44}, "permittivity_at_633_nm": {"ε1": 8.5, "ε2": 15}, "dip_in_reflectance": {"wavelength_nm": 630, "reflectance_percent": 44}, "interband_ε2": {"0.5 eV": 30, "0.75 eV": 27, "1 eV": 20, "1.25 eV": 22, "1.5 eV": 26, "2 eV": 15, "3 eV": 17, "5 eV": 12}, "colour_CIELAB": {"L*": 78, "a*": -5, "b*": -9, "C*": 11}, "sunlight_absorbed_by_an_opaque_piece_percent": 42, "daylight_through_a_10_nm_film_percent": 18, "width_of_hyperbolic_range_eV": 0.0, "absorption_of_a_small_sphere_in_water_um2_per_um3": {"400 to 700 nm": 10, "700 to 1350 nm": 6.0}, "mean_interband_ε2_from_800_to_2500_nm": 25}, "structure": {"cell": {"a": 5.78, "b": 11.572, "c": 4.069}, "sites": [["Y", "4g", 0.2449, 0.1237, 0], ["Rh", "2b", 0, 0, 0.5], ["Pt", "2d", 0, 0.5, 0.5], ["Pt", "4g", 0.2484, 0.376, 0], ["Pt", "4h", 0.0034, 0.7506, 0.5]], "relaxed_in": "r²SCAN", "starting_structure": "a calculated one from the Alexandria database"}, "ground_state": {"method": "r²SCAN", "program": "dft", "energy_above_hull_meV_per_atom": 18, "magnetic_order": "none"}, "notes_on_the_results": {"notes": ["The free electrons' plasma energy is 4.54 eV (4.8 along a, 4.6 along b and 4.1 along c). The plasmon is given for light polarised along a, where the crystal conducts best. That polarisation's ε₁ first rises through zero at 1.17 eV, but with an ε₂ of 21 that is too damped to count as a plasmon. The lowest zero that is sharp, or has little loss, is the plasmon at 13.01 eV.", "Up to 8 eV, the mean ε₂ of the transitions between bands has local peaks of 28 at 1.4 eV, 32 at 2.5 eV and 12 at 4.9 eV. For light polarised along a, the ε₂ of the transitions between bands is already over 1 at 0.3 eV, the lowest energy that is looked at, so no onset is given. A clear window, in which it stays under 1 just above the plasmon, is looked for only where the plasmon lies under 5 eV.", "At 633 nm, depending on the polarisation, it reflects 43% along a, 43% along b and 45% along c, a contrast of 3 points by the unrounded values.", "Between 0.5 and 5 eV, a small sphere of it in water absorbs with its most prominent peak at 1.84 eV, where its cross-section for each volume is 10 μm² per μm³ and ε is 3.9 + 15i for the polarisation that absorbs most. By 5 eV that cross-section has risen further, to 44. The sphere's plasmon needs ε₁ near −3.5 and a small ε₂.", "From 4.32 eV to 4.83 eV, ε₁ is negative for one polarisation and positive for another, and that is the widest of several such stretches. But to count as hyperbolic it has to be larger in size than ε₂ in both, and no such range is 0.05 eV wide. Within that stretch it comes nearest at 4.65 eV, where ε is 0.88 + 11i along a, 0.93 + 11i along b and −0.93 + 11i along c."]}, "run_times": {"this_property": ["r²SCAN single point with independent-particle optics (16 atoms, 216 k-points, 293 bands, k·p interpolation between the k-points): 11 min on 4 vCPUs (AMD EPYC)."]}}